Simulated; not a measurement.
{"formula": "Cs2PtICl3", "space_group": "Amm2", "property": "effective masses", "method": {"name": "r²SCAN+rVV10 without spin–orbit coupling or phonons, as the bare bands' conductivity masses, averaged over each edge's carriers at 300 K", "program": "The DFT code and BoltzTraP2 26.3.1"}, "notes": ["A carrier's mass is the harmonic mean over directions.", "The distance to the next band is the least at one k-point, among the states within 0.1 eV of the edge.", "Spin–orbit coupling on its heavy atoms can change the masses markedly.", "Coordinates of k are in the reciprocal axes of the conventional cell.", "The remaining notes are on the crystal's structure and ground state.", "In our tests on compounds of Rh, Ir, Pd, Pt or Au with oxygen or a halogen, the gap in r²SCAN+rVV10 was typically 30 to 50% narrower than HSE06's, which may itself be too wide.", "With spin–orbit coupling a gap in r²SCAN+rVV10 is usually too narrow, so it needn't be nearer the real one than the gap without."], "caution": "Some of these results are doubtful; see the notes after them.", "structure": {"cell": {"a": 4.803, "b": 11.236, "c": 9.769}, "sites": [["Cs", "4d", 0, 0.2265, 0], ["Pt", "2b", 0.5, 0, 0.258], ["I", "2b", 0.5, 0, 0.5238], ["Cl", "2b", 0.5, 0, 0.0167], ["Cl", "4e", 0.5, 0.2059, 0.255]], "relaxed_in": "r²SCAN+rVV10", "starting_structure": "a calculated one, made by putting other elements into a structure from the Materials Project or the Crystallography Open Database and relaxing it with the learned potential PET-OMat"}, "values": {"electron_mass_mₑ": 0.85, "electron_masses_by_direction_mₑ": {"along c": 0.47, "along b": 0.78, "along a": 11}, "electron_density_of_states_mass_mₑ": 1.5, "effective_density_of_conduction_states_at_300_K_per_cm3": 4.4e+19, "conduction_bottom_at": "zone-boundary point k = (0, 1, 0)", "distance_to_the_next_conduction_band_eV": 2.66, "hole_mass_mₑ": 4.7, "hole_masses_by_direction_mₑ": {"along a": 1.8, "along c": 20, "along b": 37}, "hole_density_of_states_mass_mₑ": 5.6, "effective_density_of_valence_states_at_300_K_per_cm3": 3.4e+20, "valence_top_at": "zone-boundary point k = (0, 1, 0)", "distance_to_the_next_valence_band_eV": 0.17}, "ground_state": {"method": "r²SCAN+rVV10", "program": "dft", "energy_above_hull_meV_per_atom": 56, "magnetic_order": "none"}, "notes_on_the_results": {"on_the_method": {"known_error": "We have no test on bands as narrow as its holes', whose masses depend strongly on the functional, and whose real carriers often hop as small polarons."}}, "run_times": {"this_property": ["r²SCAN+rVV10 single point with band energies, 2 runs (7 atoms, 32 k-points): 23 s (bands at 47 k-points) and 23 s (bands at 41 k-points) on 4 vCPUs (Intel Xeon).", "r²SCAN+rVV10 single point with band energies, 4 runs (7 atoms, 32 k-points): from 12 s (bands at 249 k-points) to 20 s (bands at 320 k-points) on 16 vCPUs (Intel Xeon), summing to 60 s.", "BoltzTraP2, band interpolation and Boltzmann transport (7 atoms, 4 bands, 473 irreducible k-points): 13 s on 4 vCPUs (AMD EPYC).", "Together these used 20 vCPU-minutes."]}}